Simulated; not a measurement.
{"formula": "Hf3CuBi", "space_group": "C2/m", "property": "orbital make-up of the electronic states", "method": {"name": "r²SCAN, with Löwdin's projections of the states", "program": "our DFT code", "known_error": "In our tests on 61 crystals, our DFT code and VASP agreed within 0.05 eV on a centre and 1 point on a share nine times in ten, but another choice of orbitals often changes a share by 10 to 60% of itself, and typically moves a centre by 0.1 eV, or by 0.3 for an early metal's d and 0.7 for a metal's p."}, "notes": ["Our DFT code projects the states on free atoms' orbitals, made orthogonal by Löwdin's method, and our own script averages over energy, so counts and shares are approximate.", "A shell's centre is the mean energy of the middle 80% of its filled states, over all its element's atoms, and its marks are the means around their 10% and 90% points. Its count includes its share of the bonds, so a formally empty shell has one too.", "Energies are from the Fermi level, and states are counted down to −12 eV, or −17 for Hf 5d, Bi 6s and Bi 6p. A shell may have gaps between its marks, so its centre is a mean and needn't be a level. Weight in a distant band can pull a mark far out, and the centre too.", "Densities of states are of both spins, and are converged to about 5%, except beside narrow peaks and in dips. Those at the Fermi level are averaged over about 0.1 eV, so beside a steep edge they take in its tail.", "The rest of the states lies in shells that aren't named, such as most elements' outer s, or in no orbital, as between the atoms. Most metals' empty p shells aren't projected on, so their neighbours' counts and shares take in part of that weight.", "These states are calculated without spin–orbit coupling, which would split Bi 6p and Hf 5d."], "structure": {"cell": {"a": 14.7, "b": 3.707, "c": 7.737, "beta": 91}, "sites": [["Hf", "4i", 0.0401, 0, 0.2385], ["Hf", "4i", 0.252, 0, 0.79], ["Hf", "4i", 0.4003, 0, 0.4486], ["Cu", "4i", 0.2084, 0, 0.4335], ["Bi", "4i", 0.3923, 0, 0.0612]], "relaxed_in": "r²SCAN", "starting_structure": "a calculated one from the Alexandria database"}, "values": {"filled_shells": {"Hf 5d": {"electrons_per_atom": 3.1, "centre_eV": -1.83, "lower_mark_eV": -4.9, "upper_mark_eV": -0.3}, "Cu 3d": {"electrons_per_atom": 9.5, "centre_eV": -3.95, "lower_mark_eV": -4.7, "upper_mark_eV": -3.0}, "Bi 6s": {"electrons_per_atom": 1.6, "centre_eV": -11.69, "lower_mark_eV": -12.7, "upper_mark_eV": -7.8}, "Bi 6p": {"electrons_per_atom": 3.6, "centre_eV": -3.41, "lower_mark_eV": -5.6, "upper_mark_eV": -1.1}}, "states_at_the_fermi_level_per_eV_per_atom": 0.75, "mean_states_per_eV_per_atom_in_ranges_from_the_fermi_level": {"−1.5 to 0 eV": 0.87, "−0.3 to 0 eV": 0.83, "0 to 0.3 eV": 0.63, "0 to 1.5 eV": 0.63}, "shares_at_the_fermi_level_percent": {"Hf 5d": 80, "Cu 3d": 5, "Bi 6p": 4, "the rest": 11}, "states_at_the_fermi_level_per_eV_per_atom_of_its_element": {"Hf 5d": 1.01, "Cu 3d": 0.18, "Bi 6s": 0.011, "Bi 6p": 0.14}}, "ground_state": {"method": "r²SCAN", "program": "our DFT code", "energy_above_hull_meV_per_atom": 92, "magnetic_order": "none"}, "notes_on_the_results": {"notes": ["Within 1.5 eV of the Fermi level the density of states, per eV and atom and averaged over about 0.1 eV, is highest (1.18) at −0.95 eV. It stays above half of that from −1.43 to +0.47 eV. Within 1.5 eV of the Fermi level it is lowest (0.51) at the lower end of that range."]}, "run_times": {"this_property": ["Our DFT code, r²SCAN single point with density of states (10 atoms, 500 k-points, 2,916-point k-mesh for the density of states): 4.7 min on 16 vCPUs (Intel Xeon)."]}}